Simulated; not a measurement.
{"formula": "YCuSi2", "space_group": "P2_1/m", "property": "plasma frequency and Fermi velocity", "method": {"name": "r²SCAN", "program": "The DFT code and BoltzTraP2 26.3.1", "known_error": "In our tests on 28 metals, its plasma frequencies missed the measured ones by 13% in the median and were mostly too high, most of all in the magnets Fe and FeSn, at 1.7 and 2.6 times the measured."}, "notes": ["BoltzTraP2 interpolated the bands from 8788 irreducible k-points. The sums over the Fermi surface are at 300 K, without spin–orbit coupling. The plasma frequency is Drude's, unscreened. All electrons are taken to have one mean free path λ, which isn't calculated. Correlations that make electrons heavier are left out."], "values": {"plasma_frequency_eV": 2.97, "rms_fermi_velocity_1e5_m_per_s": 5.98, "resistivity_times_mean_free_path_1e-16_ohm_m2": 35.9, "lowest_plasma_frequency_eV": 2.26, "highest_plasma_frequency_eV": 3.51, "resistivity_times_mean_free_path_along_best_axis_1e-16_ohm_m2": 26.7, "resistivity_times_mean_free_path_along_worst_axis_1e-16_ohm_m2": 55.5}, "structure": {"cell": {"a": 4.055, "b": 3.948, "c": 8.629, "beta": 102.39}, "sites": [["Y", "2e", 0.0916, 0.25, 0.2025], ["Cu", "2e", 0.3543, 0.25, 0.6536], ["Si", "2e", 0.4617, 0.25, 0.9253], ["Si", "2e", 0.7816, 0.25, 0.503]], "relaxed_in": "r²SCAN", "starting_structure": "a calculated one from the Alexandria database"}, "ground_state": {"method": "r²SCAN", "program": "dft", "energy_above_hull_meV_per_atom": 50, "magnetic_order": "none"}, "notes_on_the_results": {"notes": ["The plasma frequency is 3.51 eV along b, 2.99 at 15° from a and 2.26 at 15° from the normal to the ab plane, with a root mean square of 2.97. On their own k-mesh, these sums have 0.16 states per eV and atom at the Fermi level.", "The resistivity times λ is 26.7 × 10⁻¹⁶ Ω m² along b, 35.6 at 16° from a and 55.5 at 16° from the normal to the ab plane, with a harmonic mean of 35.9.", "The remaining notes are on the crystal's structure and ground state.", "Another structure of this formula, one from Alexandria in space group Cmcm, lies 12 meV per atom below the crystal."]}, "run_times": {"this_property": ["r²SCAN single point with band energies, 14 runs (8 atoms, 336 k-points): from 10 s (bands at 171 k-points) to 24 s (bands at 1,757 k-points) on 16 vCPUs (AMD EPYC), summing to 4.0 min.", "BoltzTraP2, band interpolation and Boltzmann transport, 4 runs (8 atoms, 4 bands): from 4 s (171 irreducible k-points) to 71 s (3,161 irreducible k-points) on 4 vCPUs (AMD EPYC), summing to 90 s.", "BoltzTraP2, band interpolation and Boltzmann transport (8 atoms, 4 bands, 8,788 irreducible k-points): 4.5 min on 32 vCPUs (AMD EPYC).", "Together these used 3.6 vCPU-hours."]}}